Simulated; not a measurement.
{"formula": "Sc5AgAl4", "space_group": "P4/mmm", "property": "orbital make-up of the electronic states", "method": {"name": "r²SCAN, with Löwdin's projections of the states", "program": "our DFT code", "known_error": "In our tests on 61 crystals, our DFT code and VASP agreed within 0.05 eV on a centre and 1 point on a share nine times in ten, but another choice of orbitals often changes a share by 10 to 60% of itself, and typically moves a centre by 0.1 eV, or by 0.3 for an early metal's d and 0.7 for a metal's p."}, "notes": ["Our DFT code projects the states on free atoms' orbitals, made orthogonal by Löwdin's method, and our own script averages over energy, so counts and shares are approximate.", "A shell's centre is the mean energy of the middle 80% of its filled states, over all its element's atoms, and its marks are the means around their 10% and 90% points. Its count includes its share of the bonds, so a formally empty shell has one too.", "Energies are from the Fermi level, and states are counted down to −12 eV, or −17 for Sc 3d and Al 3p. A shell may have gaps between its marks, so its centre is a mean and needn't be a level. Weight in a distant band can pull a mark far out, and the centre too.", "Densities of states are of both spins, and are converged to about 5%, except beside narrow peaks and in dips. Those at the Fermi level are averaged over about 0.1 eV, so beside a steep edge they take in its tail.", "The rest of the states lies in shells that aren't named, such as most elements' outer s, or in no orbital, as between the atoms. Most metals' empty p shells aren't projected on, so their neighbours' counts and shares take in part of that weight.", "The d shell of Sc is wide enough to take in part of the neighbours' states, so its weight in the filled states and at the Fermi level can be too high."], "structure": {"cell": {"a": 3.373, "c": 17.031}, "sites": [["Sc", "1a", 0, 0, 0], ["Sc", "2g", 0, 0, 0.1973], ["Sc", "2g", 0, 0, 0.398], ["Ag", "1d", 0.5, 0.5, 0.5], ["Al", "2h", 0.5, 0.5, 0.0984], ["Al", "2h", 0.5, 0.5, 0.2973]], "relaxed_in": "r²SCAN", "starting_structure": "a calculated one from the Alexandria database"}, "values": {"filled_shells": {"Sc 3d": {"electrons_per_atom": 1.9, "centre_eV": -1.87, "lower_mark_eV": -5.0, "upper_mark_eV": -0.3}, "Ag 4d": {"electrons_per_atom": 9.7, "centre_eV": -5.33, "lower_mark_eV": -5.8, "upper_mark_eV": -4.7}, "Al 3p": {"electrons_per_atom": 2.4, "centre_eV": -2.7, "lower_mark_eV": -5.8, "upper_mark_eV": -0.9}}, "states_at_the_fermi_level_per_eV_per_atom": 0.62, "mean_states_per_eV_per_atom_in_ranges_from_the_fermi_level": {"−1.5 to 0 eV": 0.51, "−0.3 to 0 eV": 0.46, "0 to 0.3 eV": 0.62, "0 to 1.5 eV": 1.1}, "shares_at_the_fermi_level_percent": {"Sc 3d": 72, "Al 3p": 12, "Ag 4d": 3, "the rest": 13}, "states_at_the_fermi_level_per_eV_per_atom_of_its_element": {"Sc 3d": 0.89, "Ag 4d": 0.19, "Al 3p": 0.19}}, "ground_state": {"method": "r²SCAN", "program": "our DFT code", "energy_above_hull_meV_per_atom": 9, "magnetic_order": "none"}, "notes_on_the_results": {"notes": ["Within 1.5 eV of the Fermi level the density of states, per eV and atom and averaged over about 0.1 eV, is highest (1.49) at +1.05 eV. Within 1.5 eV of the Fermi level it is lowest (0.42) at −0.25 eV."]}, "run_times": {"this_property": ["Our DFT code, r²SCAN single point with density of states (10 atoms, 363 k-points, 1,444-point k-mesh for the density of states): 16 s on 16 vCPUs (AMD EPYC)."]}}